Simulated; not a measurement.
{"formula": "TaP", "space_group": "I4_1md", "property": "electron–phonon coupling and superconductivity", "method": {"name": "An attempt at harmonic phonons and their coupling to the electrons by linear response in PBEsol, with spin–orbit coupling, and then at the isotropic Eliashberg equations, with an assumed μ* of 0.13, the conventional value (arXiv:cond-mat/9604124), which we take at the phonons' root mean square energy", "program": "dft"}, "notes": ["The second relaxation has no spin–orbit coupling.", "It's in PBEsol since we don't run r²SCAN's linear response with spin–orbit coupling."], "caution": "Some of these results are doubtful; see the notes after them.", "structure": {"cell": {"a": 3.324, "c": 11.391}, "sites": [["Ta", "4a", 0, 0, 0], ["P", "4a", 0, 0, 0.4168]], "relaxed_in": "r²SCAN", "starting_structure": "a calculated one from the Materials Project"}, "values": {"electron_phonon_coupling_lambda": null, "superconducting_temperature_K": null}, "measured": ["The measured resistivity is 77.98 μΩ cm, in the basal plane, at 300 K, by electrical transport measurements, on a single crystal (Du et al., arXiv:1507.05246, 2015).", "A measured resistivity includes scattering by defects, and in a magnet by spins."], "ground_state": {"method": "r²SCAN", "program": "dft", "energy_above_hull_meV_per_atom": 0, "magnetic_order": "none"}, "notes_on_the_results": {"notes": ["No value is given. It is a semimetal or a poor metal, with a plasma energy of 0.6 eV in PBEsol, whose few carriers depend too much on the functional and the mesh.", "The run's numbers follow all the same. They may be far off.", "The DFT code relaxed the crystal again in PBEsol, where its volume is 1.9% smaller. Linear response gave its harmonic phonons and their coupling to the electrons, with spin–orbit coupling, on a mesh that stands for a supercell 11 Å wide. The electrons' smearing of 0.4 eV, with which the phonons were calculated, can hide a weak charge-density wave. For the sums over the Fermi surface, the phonons and their coupling were interpolated onto a much denser mesh.", "Coupling: λ = 0.01, with 0.02 states per eV per atom at PBEsol's Fermi level. The density of states is averaged over much less than 0.1 eV, and a mean over that range differs from it. The phonons that couple have a logarithmic mean of 23.2 meV and a root mean square of 33.3 meV, so λ⟨ω²⟩ = 13 meV². That product goes inversely as the mass of the atoms that move, so it weighs light atoms most, and compares the strength of scattering only between crystals of like masses. The highest phonon is 54.2 meV.", "Phonons under 21.1 meV give half of λ. By wavevector, the 3% of the zone that couples most strongly gives half. The three lowest of the 12 branches give 29%. By the atoms that move, Ta gives 0.01 and P gives 0.01.", "Transition: the isotropic Eliashberg equations give none down to 0.1 K with an assumed repulsion of μ* = 0.13, or even 0.10.", "The coupling makes the electrons 1 + λ = 1.01 times as heavy, and with that their heat capacity over the temperature is γ = 0.10 mJ/(mol K²) per formula unit. The bands alone give a plasma energy of E = 0.6 eV and a Fermi speed of v = 0.32 × 10⁶ m/s, in the mean over directions. With no isotropic transition, no gap, penetration depth or coherence length is given.", "With an eighth of the points on the mesh for the Fermi surface, λ comes out 5% higher. The full mesh's density of states is within 3% of the converged one. The phonons' own mesh wasn't refined. The phonons were calculated directly at none of the wavevectors that would double the primitive cell, so an instability there could be missed.", "The remaining notes are on the crystal's structure and ground state.", "The ground state's bands, in r²SCAN, touch or overlap only slightly, and that functional can close a real gap."], "on_the_method": {"known_error": "In our tests on 11 heavy superconductors it gave 0.4 to 3.4 times the measured transition temperatures, and typically 0.8 times. Those runs had passed the checks that this one failed."}}, "run_times": {"this_property": ["PBEsol single point (4 atoms, 147 k-points): 4 s on 4 vCPUs (AMD EPYC).", "PBEsol relaxation, 3 runs (4 atoms, 5 steps): from 7 s (288 k-points) to 16 s (3,200 k-points) on 4 vCPUs (AMD EPYC), summing to 30 s.", "PBEsol+SOC DFPT electron–phonon coupling with its ground state, Boltzmann resistivity and Eliashberg equations (4 atoms, 675 k-points, 25-point q-mesh, 12,800-point fine k- and q-mesh): 2.4 h on 60 vCPUs (Intel Xeon).", "Together these used 142 vCPU-hours."]}}